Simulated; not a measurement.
{"formula": "CaNi3(CO3)4", "space_group": "R32", "property": "band gap and magnetic moments under pressure", "method": {"name": "r²SCAN+U (U = 2.4 eV on Ni), from cells of slightly less and more volume with the shape and atoms relaxed, at 0 K", "program": "dft", "known_error": "In our tests of r²SCAN on nine mostly stiff crystals without moments, the gap's dE/d ln V was on average 1.0 eV from the measured one and its dE/dP 7 meV per GPa, though a soft crystal's error per GPa can be many times that, and those tests say nothing of a magnet's slopes."}, "notes": ["The remaining notes are on the crystal's structure and ground state.", "In our tests on oxides of divalent Mn or Ni, the gap in r²SCAN with a U was mostly too narrow, by up to 1.8 eV.", "r²SCAN+U can choose the wrong magnetic order, or give one to a crystal that really has none."], "caution": "Some of these results are doubtful; see the notes after them.", "values": {"gap_slope_with_pressure_meV_per_GPa": 15.6, "gap_slope_with_log_volume_eV": -1.9, "least_direct_gap_slope_with_log_volume_eV": null, "log_moment_slope_with_log_volume": 0.0, "hydrostatic_bulk_modulus_GPa": 122}, "structure": {"cell": {"a": 9.466, "c": 7.713}, "sites": [["Ca", "3a", 0, 0, 0], ["Ni", "9d", 0.5435, 0, 0], ["C", "3b", 0, 0, 0.5], ["C", "9e", 0.4547, 0, 0.5], ["O", "9e", 0.5913, 0, 0.5], ["O", "9e", 0.8643, 0, 0.5], ["O", "18f", 0.0109, 0.2078, 0.1823]], "relaxed_in": "r²SCAN+U (U = 2.4 eV on Ni)", "starting_structure": "a calculated one from the Open Quantum Materials Database"}, "ground_state": {"method": "r²SCAN+U", "program": "dft", "energy_above_hull_meV_per_atom": 22, "band_gap_eV": 3.76, "magnetic_order": "ferrimagnetic", "kind_of_order_is_decided_in_this_method": false}, "notes_on_the_results": {"notes": ["With 2% less and more volume (steps of 0.02 in ln V), and the shape and atoms relaxed, in the same magnetic order, the pressure changes by +2.56 and −2.33 GPa, which is a bulk modulus of 122 GPa. Each 1% of volume changes a by 0.20% and c by 0.60%.", "The r²SCAN+U gap changes by +34 meV when squeezed and by −42 meV when stretched, so dE/d ln V is −1.90 eV and dE/dP is 15.6 meV per GPa.", "The least direct gap changes by +22 meV when squeezed and by −31 meV when stretched. Those make no single slope. The squeezed side alone gives a dE/d ln V of −1.08 eV and the stretched side −1.55, and neither counts as a result.", "The integral of the spin density's size, which is 0.30 μB per atom, changes by −0.01% when squeezed and by +0.01% when stretched, so d ln m/d ln V is 0.00. The net moment doesn't change.", "The remaining notes are on the crystal's structure and ground state.", "The magnetic order is undecided, since the lowest states are too close to rank with confidence.", "The gap depends on the order: in r²SCAN+U and on the same k-points, another state, with opposed spins and no net moment, has a gap that is 0.20 eV wider."]}, "run_times": {"this_property": ["r²SCAN+U relaxation in a fixed cell, 7 runs (20 atoms, 6×6×6 k-mesh, spin-polarised): from 55 s (2 steps) to 2.1 min (6 steps) on 16 vCPUs (AMD EPYC), summing to 10 min.", "r²SCAN+U single point with band energies, 3 runs (20 atoms, 6×6×6 k-mesh, bands at 53 k-points, spin-polarised): 38 to 48 s each on 16 vCPUs (AMD EPYC), summing to 2.1 min.", "Together these used 3.3 vCPU-hours."]}}